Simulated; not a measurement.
{"formula": "ScIn(BO3)2", "space_group": "R-3", "property": "point defect", "of": {"defect": "Sc vacancy"}, "method": {"name": "r²SCAN supercell at one k-point, searched from several starting structures in PBEsol, corrected for its size, and set against HSE06's band edges", "program": "VASP 6.6.1, with our DFT code for the band edges and the permittivity, our DFT code for the search for higher spins, and pydefect 0.10.1 for the correction", "known_error": "This sort of defect wasn't checked systematically, but donors' levels deeper than 0.1 eV were 0.4 eV from measured ones on average, and anion vacancies' 0.6 eV, and localised holes were up to 0.8 eV too deep; formation energies were 0.5 eV off for Schottky and Frenkel pairs, nearly all in halides, and a like calculation of neutral oxygen vacancies was 0.8 eV off."}, "notes": ["Charges from +3 to −3 were calculated, in a supercell of 80 atoms whose images lie 9.6 Å apart. There, at one mean-value k-point, away from Γ, VASP relaxed 40 defect structures with PBEsol, and then, with r²SCAN, the best at each charge that the defect held. A relaxation stops, often at its first step in the second functional, once it is predicted to gain under 4 meV more in the first or 8 meV in the second, and that gain is counted. One that runs out of steps may have up to 50 meV left. The size correction (after Kumagai and Oba) uses a static permittivity of 10.4 to 10.9 by axis.", "The remaining notes are on the crystal's structure and ground state.", "The gap in r²SCAN is typically 20 to 30% too narrow, by our tests."], "caution": "Some of these results are doubtful; see the notes after them.", "structure": {"cell": {"a": 4.804, "c": 15.387}, "sites": [["Sc", "3a", 0, 0, 0], ["In", "3b", 0, 0, 0.5], ["B", "6c", 0, 0, 0.2503], ["O", "18f", 0.0084, 0.2907, 0.7493]], "relaxed_in": "r²SCAN", "starting_structure": "a calculated one, made by putting other elements into a structure from the Materials Project or the Crystallography Open Database and relaxing it with the learned potential PET-OMat"}, "values": {"host_band_gap_eV": 5.97, "stable_charges": null, "transition_levels": [{"charges": "-1/-2", "above_valence_band_eV": null, "below_conduction_band_eV": null}, {"charges": "-2/-3", "above_valence_band_eV": 2.69, "below_conduction_band_eV": 3.28, "kind": "hole localised at the defect"}], "formation_energy_with_fermi_level_at_valence_band_top_eV": {"+1": 6.89, "-1": null, "-2": null, "-3": null}, "formation_energy_with_fermi_level_in_mid_gap_eV": null, "growth_for_these_energies": {"favours_the_defect": "most", "chemical_potentials_from_elements_at_0_K_eV": {"Sc": -8.28}, "in_equilibrium_with": ["O₂ gas at 1000 K and 1 bar", "solid InBO₃ from the Materials Project", "solid Sc₃B₅O₁₂ from the Materials Project"]}, "opposite_growth": {"chemical_potentials_from_elements_at_0_K_eV": {"Sc": -4.9}, "in_equilibrium_with": ["elemental In", "solid ScBO₃ from the Materials Project"], "adds_to_formation_energy_eV": 3.38}, "unpaired_electrons": {"-2": null, "-3": null}}, "ground_state": {"method": "r²SCAN", "program": "our DFT code", "energy_above_hull_meV_per_atom": 0, "magnetic_order": "none"}, "notes_on_the_results": {"notes": ["Aligned by the mean electrostatic potential, HSE06's valence-band top lies 0.82 eV below r²SCAN's, and its conduction-band bottom 0.31 eV above r²SCAN's, whose gap is 4.85 eV with the supercell's settings. Unless it is said below, a deep level stays put while those edges move, so its depth changes by that edge's shift.", "At the level (−2/−3) the hole is localised on a single O (one with 1 B and 1 In neighbours). Its energy is taken from the orbital that it empties, in the distorted cell with that orbital filled, since r²SCAN would spread it out, and moves with the valence-band top from r²SCAN to HSE06.", "At a charge of −3, its 6 nearest O (at first 2.12 Å away) move about 0.15 Å outwards. At a charge of +1, one O atom nearby moves 1.9 Å, into the empty site, and then has 2 O at 1.47 Å. At a charge of +3, one O atom nearby moves 2.4 Å, into the empty site, and then has 1 O at 1.20 Å. At a charge of −2 the defect has the localised hole. 72% of its orbital is on one O, with 14% on another O nearby. The first O's bond to B, of 1.32 Å, lengthens by 0.05 Å, and its bond to In, of 2.04 Å, lengthens by 0.14 Å. The O moves 0.24 Å relative to those neighbours.", "Where a closed shell's last filled and first empty orbitals lay close in energy and were at least partly localised, our DFT code relaxed it in r²SCAN both without spin and as a triplet. For the charge of +3, where they lay 0.09 eV apart, the triplet was then relaxed in VASP too, and there it lies 0.39 eV higher than the closed shell once the spread carriers have moved with the band edges (0.43 eV lower before). So the spin at +3 is unsure in r²SCAN. No state with opposed spins and no net moment was sought.", "For the charge of +3 the higher spin is passed over only for how its spread carriers are counted. With the true, wider gap the defect might hold them otherwise than in r²SCAN, and that spin might then be the lower. So the energy at a charge of +3 turns on that, and isn't settled. That leaves the list of stable charges and the level (+3/+1) unsettled.", "At a charge of +3 and −1 at least one starting structure didn't settle, or rearranged the whole cell, and is left out. At a charge of −1 or above, the vacancy's holes can bond the anions around it in many ways. So further starting structures brought those anions together, or moved one towards the empty site. The most promising new structures, if any, were also relaxed in r²SCAN, and count where it finds them clearly lower. A still lower one isn't ruled out.", "This method gives each carrier all of its band edge's move from r²SCAN to HSE06, or none of it, though a carrier may really take a part. Carriers that several atoms near the defect share are given none, which may leave the calculated state too low at a charge of +3. So the energy at a charge of +3 turns on that, and isn't settled. That leaves the same results unsettled.", "States at a charge of +2, 0 and −1 aren't counted, since this method can't put a further, loosely held hole on the same footing as the trapped first one.", "With the Fermi level at the conduction-band bottom, In on Sc's site and a distant vacancy of In together seem to cost less, so there this vacancy may turn into such a pair. By this method a hole also traps itself in the perfect crystal, by 0.54 eV, so no more than the rest of its depth binds it to the defect. Whether a charge more positive than −1 is stable isn't known, since that turns on an energy that this method can't give.", "These numbers aren't settled, and are only for information. The charges that came out stable are +3, +1, −2 and −3. Counted from the valence-band top, the runs put the level (+3/+1) at 0.36 eV and the level (+1/−2) at 1.13 eV.", "O₂ is taken as no richer than at 1000 K and 1 bar, and all else is at 0 K. With the Fermi level near enough to the conduction-band bottom its energy is below zero, so it would form until it had pushed the Fermi level back.", "The size correction reaches 2.6 eV, so the energy at a charge of −3 is less sure. Only the nearest neighbours are listed, so longer bonds may be left out. HSE06 often makes so wide a gap too narrow, by a few tenths of an eV or, in the widest, by over 2 eV, so levels may lie further from one edge or both than is given, and one just inside the true gap may be missed. The edges' error also passes into the formation energies of charged states, and of those with a shallow or localised carrier.", "Separate calculations, on this crystal or similar ones, suggest that, at a charge of −1, −2 or −3, the vacancy may have a lower structure than this search found, in which an atom of another element has left its own site for the empty one. So the values that this is estimated to change most aren't given, and others may be off by some tenths of an eV. The other values and notes are for the structures that were found, which may persist behind a barrier that wasn't calculated."]}, "run_times": {"this_property": ["Our DFT code, r²SCAN single point (10 atoms, 100 k-points): 7 s on 4 vCPUs (Intel Xeon Platinum 8488C).", "Our DFT code, HSE06 single point with band energies (10 atoms, 4×4×4 k-mesh, bands at 1 k-point): 16 s on 16 vCPUs (AMD EPYC).", "Our DFT code, r²SCAN single point with band energies (10 atoms, 196 k-points, bands at 4 k-points): 6 s on 4 vCPUs (Intel Xeon).", "Our DFT code, r²SCAN DFPT Γ-point phonons, permittivity and Born charges with their ground state (10 atoms, 100 k-points, further k-points of its own for the field's response): 15 s on 16 vCPUs (AMD EPYC).", "pydefect, finite-size charge corrections, 51 runs: 1 to 4 s each on 4 vCPUs, summing to 1.9 min.", "Our DFT code, r²SCAN relaxation of a supercell's atoms, to compare its spins, 2 runs (79 atoms, 1 k-point): 69 s (3 steps) and 4.6 min (spin-polarised, 5 steps) on 4 vCPUs (Intel Xeon).", "Its runs, timed or not, include those on the perfect crystal, and any on an element, but not those behind its hull of competing phases."]}}